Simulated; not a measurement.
{"formula": "Cs2CdSn3Se8", "space_group": "P2_12_12_1", "property": "point defect", "of": {"defect": "interstitial H"}, "method": {"name": "HSE06 supercell at one k-point, with the atoms held where r²SCAN+rVV10 left them after a search in PBEsol, and corrected for its size", "program": "VASP 6.6.1, with our DFT code for the band gap and the permittivities, and pydefect 0.10.1 for the correction"}, "notes": ["Charges from +1 to −1 were calculated, in a supercell of 112 atoms whose images lie 15.0 Å apart. There, at one mean-value k-point, away from Γ, VASP relaxed eleven defect structures with PBEsol, and then, with r²SCAN+rVV10, the best at each charge that the defect held. A relaxation stops, often at its first step in the second functional, once it is predicted to gain under 4 meV more in the first or 8 meV in the second, and that gain is counted. One that runs out of steps may have up to 50 meV left. The size correction (after Kumagai and Oba) uses a static permittivity taken as 7.8 to 11.7 by axis. In our DFT code's perturbation theory with r²SCAN a polar vibration is too near zero in frequency to fix the permittivity, and that vibration is taken as real and very soft.", "Only its likeliest places were calculated, so a lower one may have been missed. Only the nearest neighbours are listed, so longer bonds may be left out.", "The remaining notes are on the crystal's structure and ground state.", "The gap in r²SCAN+rVV10 is typically 20 to 30% too narrow, by our tests."], "caution": "Some of these results are doubtful; see the notes after them.", "structure": {"cell": {"a": 7.962, "b": 12.67, "c": 18.559}, "sites": [["Cs", "4a", 0.2442, 0.1844, 0.1565], ["Cs", "4a", 0.249, 0.8787, 0.0499], ["Cd", "4a", 0.0169, 0.9978, 0.3461], ["Sn", "4a", 0.0077, 0.479, 0.6535], ["Sn", "4a", 0.2341, 0.4258, 0.9847], ["Sn", "4a", 0.2393, 0.4433, 0.3231], ["Se", "4a", 0.0088, 0.1163, 0.9499], ["Se", "4a", 0.0151, 0.107, 0.7376], ["Se", "4a", 0.0253, 0.8751, 0.2298], ["Se", "4a", 0.0337, 0.8682, 0.4587], ["Se", "4a", 0.2358, 0.6323, 0.1588], ["Se", "4a", 0.2352, 0.6239, 0.9542], ["Se", "4a", 0.2411, 0.8596, 0.8506], ["Se", "4a", 0.2411, 0.6418, 0.3546]], "relaxed_in": "r²SCAN+rVV10", "starting_structure": "a measured one from the Crystallography Open Database"}, "values": {"host_band_gap_eV": 2.02, "stable_charges": null, "transition_levels": [{"charges": "+1/-1", "above_valence_band_eV": null, "below_conduction_band_eV": null}]}, "ground_state": {"method": "r²SCAN+rVV10", "program": "our DFT code", "energy_above_hull_meV_per_atom": 0, "magnetic_order": "none"}, "notes_on_the_results": {"notes": ["VASP then ran HSE06 on four of the defect's structures and on the perfect cell, with the atoms held. Those are the states that were stable in r²SCAN or might become so, and the hybrid hasn't tested any other charge. The valence-band top is the perfect cell's highest level, moved by r²SCAN's step from its k-point to the true top, and the gap of 2.0 eV is HSE06's by our DFT code. These values leave out spin–orbit coupling, which narrows the ground state's gap by 0.08 eV.", "As the Fermi level rises through the gap, the defect's charge seems to go from +1 to −1. (+1/−1) isn't settled: at a charge of 0, the study in r²SCAN, with self-interaction taken out, traps its electron, and the hybrid binds it less than that study does, and by under 0.6 eV if at all, on a structure from that study. Whatever that state's energy, the charges +1 and −1 cross 1.86 eV above the valence-band top and 0.16 eV below the conduction-band bottom, so the donor level is at least that deep. The charge of −1 may not be stable at all, since the state at a charge of 0 may lie lower.", "Counting from the valence-band top, the study from r²SCAN+rVV10's energies, in the same gap, has (+1/0) at 1.70 eV; (0/−1) at 1.81 eV. That study's energy at a charge of 0 isn't plain r²SCAN's, whose self-interaction tends to spread a carrier. The trapped electron's energy is taken from its orbital, as calculated in the same structure without that carrier. Not all of that study's levels are settled.", "At a charge of +1, it has 1 Se at 1.49 Å. At a charge of −1, it has 1 Se at 1.49 Å, and one Se atom has moved 0.8 Å towards it.", "With self-interaction taken out, the study in r²SCAN traps an electron 0.32 eV from the conduction-band bottom, at a charge of 0. Methods can differ by half an eV or more on such a carrier, even on one structure.", "These further numbers aren't settled. A state at a charge of 0 isn't counted, since a carrier is bound less than in r²SCAN with its self-interaction taken out. If it is counted, then by HSE06's own states, at +1, 0 and −1, the metastable (+1/0) lies 0.02 eV below the conduction-band bottom."], "on_the_method": {"known_error": "This sort of defect wasn't checked systematically, but donors' levels deeper than 0.1 eV were 0.3 eV from measured ones on average, and anion vacancies' 0.5 eV."}}, "run_times": {"this_property": ["Our DFT code, r²SCAN single point, 2 runs (56 atoms): 22 s (6 k-points) and 2.6 min (24 k-points) on 16 vCPUs.", "Our DFT code, r²SCAN single point with band energies, 3 runs (56 atoms, 6 k-points): from 2.4 min (bands at 27 k-points) to 6.4 min (bands at 14 k-points) on 16 vCPUs (Intel Xeon), summing to 13 min.", "Our DFT code, HSE06 single point with band energies (56 atoms, 4 k-points, bands at 1 k-point): 24 min on 32 vCPUs (Intel Xeon).", "Our DFT code, r²SCAN single point with band energies (56 atoms, 18 k-points, bands at 4 k-points): 55 s on 16 vCPUs (AMD EPYC).", "Our DFT code, r²SCAN DFPT Γ-point phonons, permittivity and Born charges with their ground state (56 atoms, 12 k-points, 24-point k-mesh for the density and further k-points of its own for the field's response): 31 min on 16 vCPUs (AMD EPYC).", "pydefect, finite-size charge corrections, 20 runs: 2 to 5 s each on 4 vCPUs, summing to 56 s.", "Its runs, timed or not, include those on the perfect crystal, and the semilocal search for the defect's structures."]}}